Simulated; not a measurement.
{"formula": "SrPdAgGe2", "space_group": "I-4m2", "property": "surface energy and work function", "of": {"face": "(0 0 1)", "terminations": ["half a plane of Sr, with Ge at 1.26 Å beneath it as cut", "half a plane of Sr, with Ge at 1.26 Å beneath it as cut"]}, "method": {"name": "r²SCAN on a slab", "program": "dft", "known_error": "In our r²SCAN tests, work functions were 0.2 eV too low on average and up to 0.7 (37 faces of 16 crystals), and five elements' mean surface energies within 21% of measurement; compounds' are untested."}, "notes": ["The surface stress is rough: in our test on one face of a metal, it went from 0.8 to 1.9 N/m with the mesh and the thickness.", "The cut leaves half of one plane on each side, and a face that ends in a whole plane can have very different values.", "The cut breaks 20.2 Sr–Ge (3.39 Å), 10.1 Sr–Ag (3.42 Å), 10.1 Sr–Pd (3.42 Å) and 5.0 Ge–Ge (2.52 Å) bonds per nm², for the two new faces together.", "The slab's two sides end in the same planes, but their atoms may lie differently, so its energy and stress are their means, and any pair of numbers has one for each.", "The slab is bare and stoichiometric. A learned potential (PET-OMat) chose its cut and starting positions, from which r²SCAN relaxed it, with its middle held. A reconstruction may have been missed, and no other thickness was tried."], "structure": {"cell": {"a": 4.452, "c": 10.378}, "sites": [["Sr", "2a", 0, 0, 0], ["Pd", "2c", 0, 0.5, 0.25], ["Ag", "2d", 0, 0.5, 0.75], ["Ge", "4e", 0, 0, 0.3785]], "relaxed_in": "r²SCAN", "starting_structure": "a calculated one from the Alexandria database", "slab": {"atoms": 30, "thickness_A": 15.6, "surface_cell": {"a": 4.45, "b": 8.9, "gamma": 90.0}}}, "values": {"mean_surface_energy_J_per_m2": 1.08, "work_function_eV": [2.37, 2.37], "mean_tensile_surface_stress_averaged_over_directions_N_per_m": 0.2, "outer_atoms_move_out_from_slab_middle_A": [{"Sr": -0.32}, {"Sr": -0.32}]}, "ground_state": {"method": "r²SCAN", "program": "dft", "energy_above_hull_meV_per_atom": 31, "magnetic_order": "none"}, "notes_on_the_results": {"notes": ["Another cut of this face gives 1.0 J/m², as the mean of its two sides.", "Another cut of this face gives 1.07 J/m²."]}, "run_times": {"this_property": ["The learned potential PET-OMat, first guess at the structure, which DFT may not use (5 atoms): 7 s on 4 vCPUs (Intel Xeon).", "The learned potential PET-OMat, screening and relaxations of candidate slabs, 4 runs (at most 112 atoms): from 50 s (1 face) to 4.1 min (13 faces) on 16 vCPUs (AMD EPYC), summing to 7.1 min.", "r²SCAN relaxation in a fixed cell, 6 runs (cell with vacuum): from 64 s (30 atoms, 36 k-points, 4 steps) to 6.2 min (40 atoms, 30 k-points, 4 steps) on 16 vCPUs, summing to 17 min.", "r²SCAN single point, 9 runs: from 27 s (10 atoms, 1,053 k-points) to 2.5 min (40 atoms, 63 k-points, cell with vacuum) on 16 vCPUs, summing to 11 min.", "r²SCAN single point, 2 runs (5 atoms): 84 s (2,025 k-points) and 2.0 min (2,704 k-points) on 4 vCPUs.", "Together these used 9.4 vCPU-hours.", "These runs were for 6 cuts of its faces together."]}}